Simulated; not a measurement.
{"formula": "VO(SO4)", "space_group": "Pnma", "property": "band gap and magnetic moments under pressure", "method": {"name": "r²SCAN+U (U = 1 eV on V), from cells of slightly less and more volume with the shape and atoms relaxed, at 0 K", "program": "dft", "known_error": "In our tests of r²SCAN on nine mostly stiff crystals without moments, the gap's dE/d ln V was on average 1.0 eV from the measured one and its dE/dP 7 meV per GPa, though a soft crystal's error per GPa can be many times that, and those tests say nothing of a magnet's slopes."}, "notes": ["The remaining notes are on the crystal's structure and ground state.", "r²SCAN+U can choose the wrong magnetic order, or give one to a crystal that really has none.", "A U can give moments to a compound with one d electron that really has none, as it does the metal SrVO₃, and VO₂, whose ions really pair."], "structure": {"cell": {"a": 7.249, "b": 6.299, "c": 7.215}, "sites": [["V", "4c", 0.1624, 0.25, 0.2328], ["S", "4c", 0.3751, 0.25, 0.6283], ["O", "4c", 0.0474, 0.25, 0.9814], ["O", "4c", 0.2113, 0.25, 0.5072], ["O", "4c", 0.3781, 0.25, 0.1785], ["O", "8d", 0.1271, 0.564, 0.2517]], "relaxed_in": "r²SCAN+U (U = 1 eV on V)", "starting_structure": "a measured one from the Crystallography Open Database"}, "values": {"gap_slope_with_pressure_meV_per_GPa": -28.4, "gap_slope_with_log_volume_eV": 1.5, "least_direct_gap_slope_with_log_volume_eV": 2.01, "log_moment_slope_with_log_volume": 0.16, "hydrostatic_bulk_modulus_GPa": 52.9}, "ground_state": {"method": "r²SCAN+U", "program": "dft", "energy_above_hull_meV_per_atom": 0, "band_gap_eV": 1.79, "magnetic_order": "antiferromagnetic"}, "notes_on_the_results": {"notes": ["With 2% less and more volume (steps of 0.02 in ln V), and the shape and atoms relaxed, in the same magnetic order, the pressure changes by +1.11 and −1.01 GPa, which is a bulk modulus of 52.9 GPa. Each 1% of volume changes a by 0.20%, b by 0.11% and c by 0.69%.", "The r²SCAN+U gap changes by −31 meV when squeezed and by +29 meV when stretched, so dE/d ln V is 1.50 eV and dE/dP is −28.4 meV per GPa.", "The least direct gap changes by −40 meV when squeezed and by +40 meV when stretched, so its dE/d ln V is 2.01 eV and its dE/dP is −38.1 meV per GPa.", "The integral of the spin density's size, which is 0.19 μB per atom, changes by −0.32% when squeezed and by +0.31% when stretched, so d ln m/d ln V is 0.16."]}, "run_times": {"this_property": ["r²SCAN+U relaxation in a fixed cell, 6 runs (28 atoms, 120 k-points, spin-polarised): from 48 s (2 steps) to 2.4 min (7 steps) on 16 vCPUs (AMD EPYC), summing to 8.7 min.", "r²SCAN+U single point with band energies, 3 runs (28 atoms, 120 k-points, bands at 47 k-points, spin-polarised): 41 to 47 s each on 16 vCPUs (AMD EPYC), summing to 2.2 min.", "Together these used 2.9 vCPU-hours."]}}